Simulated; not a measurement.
{"formula": "InGeF7", "space_group": "P2_1", "property": "band gap", "method": {"name": "HSE06, without phonons or spin–orbit coupling, but for the values that name the coupling", "program": "dft", "known_error": "In our tests on ten ionic halides to which it gave 4 to 6 eV, HSE06 was 1.1 to 2.6 eV narrower than the measured band gap."}, "structure": {"cell": {"a": 5.518, "b": 5.256, "c": 7.898, "beta": 106.35}, "sites": [["In", "2a", 0.1353, 0, 0.2013], ["Ge", "2a", 0.3346, 0.0118, 0.7276], ["F", "2a", 0.0542, 0.209, 0.6897], ["F", "2a", 0.0547, 0.7069, 0.0152], ["F", "2a", 0.144, 0.727, 0.7075], ["F", "2a", 0.2837, 0.0098, 0.4925], ["F", "2a", 0.3962, 0.0305, 0.9561], ["F", "2a", 0.3806, 0.3248, 0.2533], ["F", "2a", 0.484, 0.8016, 0.273]], "relaxed_in": "r²SCAN", "starting_structure": "a guess, made by putting other elements into another crystal's structure, and relaxing or resizing it with learned potentials"}, "values": {"band_gap_eV": 5.75, "gap_type": "direct", "valence_top_at": "Γ", "conduction_bottom_at": "Γ", "least_direct_gap_eV": 5.75, "band_gap_with_spin_orbit_eV": 5.75}, "ground_state": {"method": "r²SCAN", "program": "dft", "energy_above_hull_meV_per_atom": 0, "band_gap_eV": 4.29, "magnetic_order": "none"}, "notes_on_the_results": {"notes": ["Spin–orbit coupling doesn't change the gap in r²SCAN on this structure, and so is taken not to change HSE06's."]}, "run_times": {"this_property": ["HSE06 single point with band energies (18 atoms, 24 k-points, bands at 4 k-points): 25 s on 16 vCPUs (AMD EPYC).", "r²SCAN+SOC single point with band energies (18 atoms, 48 k-points, with a search for the band edges over many further k-points): 61 s on 16 vCPUs (AMD EPYC).", "Together these used 23 vCPU-minutes.", "Of these, the runs added for a study of the band edges with spin–orbit coupling (methods run: r²SCAN+SOC) used 16 vCPU-minutes.", "A calculation may also rest on runs that weren't added for it."]}}